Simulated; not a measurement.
{"series": "Exchange of hydroxide, oxide or water for C₂H₄O₂, to give Mo(VI) with n × acetate, at a net charge of −2", "what_changes": "the number of ligands, n", "about": "These values are gathered from the members' own records, and the series may have further members that aren't given here. A pair of members is compared in the methods that have both. The methods disagree on it if two put it in opposite orders, each by more than any stated margin, and it's otherwise too close to tell if one is within that margin. Signs are counted likewise. A percentage is null where the mean size is within the margin. Agreement between methods doesn't show that they're right.", "quantities": [{"quantity": "log₁₀ K of exchange, with 12 outer waters", "methods_and_checks": ["Single points in def2-TZVPD and SMD water, with any CCSD(T) in a local approximation (DLPNO) and near its basis limit, on B3LYP-D4's structures and vibrations of the lowest forms that a learned potential proposed, at 25 °C. Any CCSD(T) has ωB97M-V's outer waters. All methods share their arrangements, which scatter by about 6 kJ/mol a solute, so small differences between members may be chance. We found too few measured constants of this sort to check it. As a rough guide, this is the check of our binding constants. Against 553 binding constants that were measured, or follow from measured constants, ωB97M-V's values with 12 outer waters were 2.5 powers of ten off on average (50% of their mean size), with a mean error of +1.8.", "The local approximation can err more for a metal's oxo ions than for other species. On seven such reactions it was within 0.04 eV of canonical CCSD(T) for four, and off by 1.0, 2.2 and 2.3 powers of ten for the rest, the last being for HMnO₄'s pKa with no outer waters, which it puts at −2.0 against the canonical −4.3 (about 50% off)."], "members": [{"member": "n = 1", "note": "[MoO₄]²⁻ + C₂H₄O₂ ⇌ [MoO₃(C₂H₃O₂)(OH)]²⁻. Its record lists a doubt.", "ωB97M-V": -1.4, "PBE0-D3(BJ)": -3.8, "r²SCAN-D4": -3.1, "CCSD(T)": -1.3}, {"member": "n = 2", "note": "[MoO₃(C₂H₃O₂)(OH)]²⁻ + C₂H₄O₂ ⇌ [MoO₃(C₂H₃O₂)₂(H₂O)]²⁻. Its record lists a doubt.", "ωB97M-V": 2.7, "PBE0-D3(BJ)": 0.7, "r²SCAN-D4": 2.7, "CCSD(T)": 4.4}], "agreement": {"margin": 0.5, "all methods": {"on_each_member's_sign": {"agree": 2, "disagree": 0}, "on_each_pair's_order": {"agree": 1, "disagree": 0}}, "PBE0-D3(BJ) against ωB97M-V": {"on_each_member's_sign": {"agree": 2, "disagree": 0}, "on_each_pair's_order": {"agree": 1, "disagree": 0}, "mean_difference": -2.2, "mean_absolute_difference_as_percent_of_the_mean_size": 107.3, "mean_absolute_difference_in_changes_between_members_as_percent_of_their_mean_size": 9.8}, "r²SCAN-D4 against ωB97M-V": {"on_each_member's_sign": {"agree": 2, "disagree": 0}, "on_each_pair's_order": {"agree": 1, "disagree": 0}, "mean_difference": -0.85, "mean_absolute_difference_as_percent_of_the_mean_size": 41.5, "mean_absolute_difference_in_changes_between_members_as_percent_of_their_mean_size": 41.5}, "CCSD(T) against ωB97M-V": {"on_each_member's_sign": {"agree": 2, "disagree": 0}, "on_each_pair's_order": {"agree": 1, "disagree": 0}, "mean_difference": 0.9, "mean_absolute_difference_as_percent_of_the_mean_size": 43.9, "mean_absolute_difference_in_changes_between_members_as_percent_of_their_mean_size": 39.0}}}, {"quantity": "log₁₀ K of exchange, with no outer waters", "methods_and_checks": ["Single points in def2-TZVPD and SMD water, with any CCSD(T) in a local approximation (DLPNO) and near its basis limit, on B3LYP-D4's structures and vibrations of the lowest forms that a learned potential proposed, at 25 °C. Each species' form was chosen by ωB97M-V, allowing for outer waters, and so needn't be its lowest without them, or in another method. We found too few measured constants of this sort to check it. As a rough guide, this is the check of our binding constants. Against 553 binding constants that were measured, or follow from measured constants, ωB97M-V's values with no outer waters were 9.3 powers of ten off on average (185% of their mean size), with a mean error of +9.3.", "The local approximation can err more for a metal's oxo ions than for other species. On seven such reactions it was within 0.04 eV of canonical CCSD(T) for four, and off by 1.0, 2.2 and 2.3 powers of ten for the rest, the last being for HMnO₄'s pKa with no outer waters, which it puts at −2.0 against the canonical −4.3 (about 50% off)."], "members": [{"member": "n = 1", "note": "[MoO₄]²⁻ + C₂H₄O₂ ⇌ [MoO₃(C₂H₃O₂)(OH)]²⁻. Its record lists a doubt.", "ωB97M-V": -2.5, "PBE0-D3(BJ)": -3.3, "r²SCAN-D4": -2.3, "LC-ωPBE-D3(BJ)": -2.8, "CCSD(T)": -2.4}, {"member": "n = 2", "note": "[MoO₃(C₂H₃O₂)(OH)]²⁻ + C₂H₄O₂ ⇌ [MoO₃(C₂H₃O₂)₂(H₂O)]²⁻. Its record lists a doubt.", "ωB97M-V": 1.0, "PBE0-D3(BJ)": 1.0, "r²SCAN-D4": 2.6, "LC-ωPBE-D3(BJ)": 0.8, "CCSD(T)": 2.7}], "agreement": {"margin": 0.5, "all methods": {"on_each_member's_sign": {"agree": 2, "disagree": 0}, "on_each_pair's_order": {"agree": 1, "disagree": 0}}, "PBE0-D3(BJ) against ωB97M-V": {"on_each_member's_sign": {"agree": 2, "disagree": 0}, "on_each_pair's_order": {"agree": 1, "disagree": 0}, "mean_difference": -0.4, "mean_absolute_difference_as_percent_of_the_mean_size": 22.9, "mean_absolute_difference_in_changes_between_members_as_percent_of_their_mean_size": 22.9}, "r²SCAN-D4 against ωB97M-V": {"on_each_member's_sign": {"agree": 2, "disagree": 0}, "on_each_pair's_order": {"agree": 1, "disagree": 0}, "mean_difference": 0.9, "mean_absolute_difference_as_percent_of_the_mean_size": 51.4, "mean_absolute_difference_in_changes_between_members_as_percent_of_their_mean_size": 40.0}, "LC-ωPBE-D3(BJ) against ωB97M-V": {"on_each_member's_sign": {"agree": 2, "disagree": 0}, "on_each_pair's_order": {"agree": 1, "disagree": 0}, "mean_difference": -0.25, "mean_absolute_difference_as_percent_of_the_mean_size": 14.3, "mean_absolute_difference_in_changes_between_members_as_percent_of_their_mean_size": 2.9}, "CCSD(T) against ωB97M-V": {"on_each_member's_sign": {"agree": 2, "disagree": 0}, "on_each_pair's_order": {"agree": 1, "disagree": 0}, "mean_difference": 0.9, "mean_absolute_difference_as_percent_of_the_mean_size": 51.4, "mean_absolute_difference_in_changes_between_members_as_percent_of_their_mean_size": 45.7}}}, {"quantity": "the product's shortest bond from the centre to that ligand, in Å", "methods_and_checks": ["B3LYP-D4 in C-PCM water, with no outer waters. Each species' form was chosen by ωB97M-V, allowing for outer waters, and so needn't be its lowest without them, or in another method."], "members": [{"member": "n = 1", "note": "In [MoO₃(C₂H₃O₂)(OH)]²⁻.", "B3LYP-D4": 2.482}, {"member": "n = 2", "note": "In [MoO₃(C₂H₃O₂)₂(H₂O)]²⁻.", "B3LYP-D4": 2.245}]}]}